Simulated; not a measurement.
{"formula": "La3CuGeSe7", "space_group": "P6_3", "property": "orbital make-up of the electronic states", "method": {"name": "r²SCAN+rVV10, with Löwdin's projections of the states", "program": "our DFT code", "known_error": "In our tests on 61 crystals, our DFT code and VASP agreed within 0.05 eV on a centre and 1 point on a share nine times in ten, but another choice of orbitals often changes a share by 10 to 60% of itself, and typically moves a centre by 0.1 eV, or by 0.3 for an early metal's d and 0.7 for a metal's p."}, "notes": ["Our DFT code projects the states on free atoms' orbitals, made orthogonal by Löwdin's method, and our own script averages over energy, so counts and shares are approximate.", "A shell's centre is the mean energy of the middle 80% of its filled states, over all its element's atoms, and its marks are the means around their 10% and 90% points. Its count includes its share of the bonds, so a formally empty shell has one too.", "Energies are from the valence-band top, and states are counted down to −12 eV, or −17 for La 5d, Ge 4s, Ge 4p and Se 4p. A shell may have gaps between its marks, so its centre is a mean and needn't be a level. Weight in a distant band can pull a mark far out, and the centre too.", "The shares of the highest filled and the lowest empty state are means over any states that are degenerate with them. Those within 0.3 eV can differ, since a flatter band nearby can outweigh that state.", "The rest of the states lies in shells that aren't named, such as most elements' outer s, or in no orbital, as between the atoms. Most metals' empty p shells aren't projected on, so their neighbours' counts and shares take in part of that weight.", "The d shell of La is wide enough to take in part of the neighbours' states, so its weight in the filled states can be too high.", "The f shell of La is empty in the free atom, so its count is mixed in from other states, and its weight in the filled states depends much on the projection.", "r²SCAN puts the empty f levels of La too low, so their share of the lowest empty states can be too high.", "These states are calculated without spin–orbit coupling, which would split Se 4p.", "The remaining notes are on the crystal's structure and ground state.", "r²SCAN+rVV10 puts Cu's and Ag's filled d levels too high, so such a compound's gap is typically 0.6 to 1.1 eV too narrow, and can close."], "values": {"filled_shells": {"La 5d": {"electrons_per_atom": 1.8, "centre_eV": null, "lower_mark_eV": null, "upper_mark_eV": -0.9}, "La 4f": {"electrons_per_atom": 0.2, "centre_eV": -1.4, "lower_mark_eV": -3.1, "upper_mark_eV": -0.3}, "Cu 3d": {"electrons_per_atom": 9.7, "centre_eV": -1.59, "lower_mark_eV": -3.0, "upper_mark_eV": -0.5}, "Ge 4s": {"electrons_per_atom": 1.3, "centre_eV": -9.66, "lower_mark_eV": -13.9, "upper_mark_eV": -6.7}, "Ge 4p": {"electrons_per_atom": 2.3, "centre_eV": null, "lower_mark_eV": null, "upper_mark_eV": -2.5}, "Se 4p": {"electrons_per_atom": 4.6, "centre_eV": -2.35, "lower_mark_eV": -4.6, "upper_mark_eV": -0.7}}, "shares_within_0.3_eV_of_the_valence_band_top_percent": {"Se 4p": 62, "Cu 3d": 25, "La 5d": 6, "La 4f": 5, "the rest": 2}, "shares_within_0.3_eV_of_the_conduction_band_bottom_percent": {"Se 4p": 36, "Ge 4s": 23, "La 5d": 18, "La 4f": 12, "Ge 4p": 1, "Cu 3d": 1, "the rest": 9}, "shares_of_the_highest_filled_state_percent": {"Se 4p": 68, "Cu 3d": 19, "La 4f": 5, "La 5d": 4, "the rest": 2}, "shares_of_the_lowest_empty_state_percent": {"Se 4p": 36, "Ge 4s": 25, "La 5d": 15, "La 4f": 11, "Ge 4p": 1, "the rest": 12}}, "structure": {"cell": {"a": 10.718, "c": 6.154}, "sites": [["La", "6c", 0.1306, 0.3562, 0], ["Cu", "2a", 0, 0, 0.0274], ["Ge", "2b", "1/3", "2/3", 0.4147], ["Se", "2b", "1/3", "2/3", 0.7924], ["Se", "6c", 0.0926, 0.2524, 0.5165], ["Se", "6c", 0.1006, 0.5797, 0.2644]], "relaxed_in": "r²SCAN+rVV10", "starting_structure": "a measured one from the Crystallography Open Database"}, "ground_state": {"method": "r²SCAN+rVV10", "program": "our DFT code", "energy_above_hull_meV_per_atom": 0, "magnetic_order": "none"}, "notes_on_the_results": {"notes": ["Part of La 5d lies far down, among the s bands, which pull its lower mark down to −11.3 eV, and can pull its centre too, which comes out at −3.23 eV, so neither is given as a value.", "Part of Ge 4p lies far down, among the s bands, which pull its lower mark down to −12.7 eV, and can pull its centre too, which comes out at −5.84 eV, so neither is given as a value."]}, "run_times": {"this_property": ["Our DFT code, r²SCAN+rVV10 single point with density of states (24 atoms, 36 k-points, 324-point k-mesh for the density of states): 1.9 min on 16 vCPUs (AMD EPYC)."]}}